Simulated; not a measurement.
{"formula": "Cs2CaMnF6", "space_group": "Fm-3m", "property": "orbital make-up of the electronic states", "method": {"name": "r²SCAN+U (U = 1.7 eV on Mn), with Löwdin's projections of the states", "program": "our DFT code", "known_error": "In our tests on eleven compounds of Cr to Ni, VASP's U, which acts on other orbitals than our DFT code's, gave the d states 1 to 9 points more of the valence edge, in one made the lowest empty state another band's, and moved the d states' centre up by up to 0.4 eV and the anion's p down by up to 0.6 in the five where those were compared, while another choice of orbitals often changes a share by 10 to 60% of itself."}, "notes": ["Our DFT code projects the states on free atoms' orbitals, made orthogonal by Löwdin's method, and our own script averages over energy, so counts and shares are approximate.", "A shell's centre is the mean energy of the middle 80% of its filled states, over all its element's atoms, and its marks are the means around their 10% and 90% points. Its count includes its share of the bonds, so a formally empty shell has one too.", "What a shell has below the lowest energy that is counted, as in the 2s bands of N, O and F, is left out, so its count can be short.", "Energies are from the valence-band top, and states are counted down to −12 eV, or −17 for Cs 5p. A shell may have gaps between its marks, so its centre is a mean and needn't be a level. Weight in a distant band can pull a mark far out, and the centre too.", "The U lowers the filled states of the shell that it acts on and raises the empty ones, so these figures depend on its size.", "The shares of the highest filled and the lowest empty state are means over any states that are degenerate with them. Those within 0.3 eV can differ, since a flatter band nearby can outweigh that state.", "The empty d shell of Ca is projected on for the shares, and not for the counts.", "The empty d shell of Cs isn't projected on, so the other atoms' shares take in part of that weight.", "The d shell of Ca is wide enough to take in part of the neighbours' states, so its weight in the filled states can be too high.", "These states are calculated without spin–orbit coupling, which would split Cs 5p.", "The remaining notes are on the crystal's structure and ground state.", "In our tests on five chlorides and bromides, the gap in r²SCAN with a U was up to 1.5 eV too narrow. We have tested no fluoride, whose gap may be several eV too narrow.", "r²SCAN+U can choose the wrong magnetic order, or give one to a crystal that really has none."], "caution": "Some of these results are doubtful; see the notes after them.", "structure": {"cell": {"a": 8.84}, "sites": [["Cs", "8c", 0.25, 0.25, 0.25], ["Ca", "4a", 0, 0, 0], ["Mn", "4b", 0.5, 0.5, 0.5], ["F", "24e", 0.2568, 0, 0]], "relaxed_in": "r²SCAN+U (U = 1.7 eV on Mn)", "starting_structure": "a guess, made by putting other elements into another crystal's structure, and relaxing or resizing it with learned potentials"}, "values": {"filled_shells": {"Cs 5p": {"electrons_per_atom": 5.9, "centre_eV": -6.82, "lower_mark_eV": -7.1, "upper_mark_eV": -5.2}, "Mn 3d": {"electrons_per_atom": 5.1, "centre_eV": -1.59, "lower_mark_eV": -4.4, "upper_mark_eV": -0.1}, "F 2p": {"electrons_per_atom": 5.8, "centre_eV": -3.49, "lower_mark_eV": -4.7, "upper_mark_eV": -2.7}}, "shares_within_0.3_eV_of_the_valence_band_top_percent": {"Mn 3d": 69, "F 2p": 27, "Ca 3d": 1, "the rest": 3}, "shares_within_0.3_eV_of_the_conduction_band_bottom_percent": {"F 2p": 2, "the rest": 98}, "shares_of_the_highest_filled_state_percent": {"Mn 3d": 68, "F 2p": 30, "the rest": 2}, "shares_of_the_lowest_empty_state_percent": {"F 2p": 1, "the rest": 99}, "other_spins_edge_below_the_valence_band_top_eV": 2.71, "other_spins_edge_above_the_conduction_band_bottom_eV": 0.43, "top_and_bottom_have_opposite_spins": false}, "ground_state": {"method": "r²SCAN+U", "program": "our DFT code", "energy_above_hull_meV_per_atom": 0, "magnetic_order": "ferromagnetic", "kind_of_order_is_decided_in_this_method": false}, "notes_on_the_results": {"notes": ["The highest energy at which Cs 5p holds most of the states is −6.39 eV, and the next band begins 1.10 eV above that.", "The rest of the states lies in shells that aren't named, such as most elements' outer s, or in no orbital, as between the atoms. At the conduction-band bottom it is so large that the named shells are a poor description. Most metals' empty p shells aren't projected on, so their neighbours' counts and shares take in part of that weight.", "The remaining notes are on the crystal's structure and ground state.", "The magnetic order is undecided, since the lowest states are too close to rank with confidence.", "The gap depends on the order: in r²SCAN+U and on the same k-points, another state, with opposed spins and no net moment, has a gap that is 0.26 eV wider."]}, "run_times": {"this_property": ["Our DFT code, r²SCAN+U single point with density of states, 2 runs (10 atoms, 5×5×5 k-mesh, 11×11×11 k-mesh for the density of states, spin-polarised): 12 s each on 16 vCPUs (Intel Xeon).", "Of these, the runs added for the analysis of the shells (methods run: r²SCAN+U) used 3.2 vCPU-minutes.", "Of these, the runs added for the analysis of the band edges (methods run: r²SCAN+U) used 3.2 vCPU-minutes.", "A calculation may also rest on runs that weren't added for it."]}}